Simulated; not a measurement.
{"material": "amorphous SiO₂/largely crystalline HfO₂ with an oxide layer of 75% Dy and 25% Na", "family": "dipole layers between amorphous silica and largely crystalline hafnia", "design": {"dopant": "Na", "codopant": "Dy", "share": 75}, "added_cations_1e14_per_cm2": {"Dy": 5.44, "Na": 1.81}, "method": "Learned potentials made this structure. NEP89 quenched the two films, and PET-MAD relaxed them, and then, with every mass set to 25 u, melted the middle of the stack at 5000 K, held it at 3200 K for 4.5 ps, cooled it to 1400 K in 9 ps and then to 100 K, and relaxed it. r²SCAN in our DFT code at 500 eV (PAW, Γ point, dipole correction) then relaxed it for up to 12 steps, towards 0.12 eV/Å. Atoms tagged 0 stayed where the potentials put them, and those tagged 2 moved as one body. The undoped stacks' and crystalline oxides' values were calculated beforehand in our DFT code, with the same PAW files. A threshold shift is the vacuum step of a blank, which is the same stack with a layer of HfO₂, less this stack's. The learned potential is poor for open 4f shells, so it melted Y in place of Dy, and only the DFT relaxation tells the two apart. There Dy is trivalent, with its 4f electrons held in the core, so their levels are left out of the gap.", "check_against_measurements": "This method missed its check: for six elements, differences between mean shifts were 0.32 V off, where 0.25 was allowed and predicting no change gives 0.44. That supports a large change's direction, and not its size. The other quantities are unchecked. Measured with Dy alone, in other stacks: about −0.25 V from a 1 nm cap, of which an unknown share reached the interface (Van Elshocht et al., Journal of Vacuum Science and Technology B 27, 209, 2009). No measured shift was compared for Na.", "limits": "There is no silicon channel, gate metal or fixed charge, and the layer was put at the interface by hand. The potentials have no explicit long-range electrostatics. PET-MAD's energies favour large dipoles more than r²SCAN's do, so it probably exaggerates differences between layers. The slab's free faces can set its gap. The melt's height is fixed by an assumed volume for each oxide, which the added thickness mostly repeats.", "note": "This is one small glass. Its step scatters from glass to glass by 0.6 to 1.2 V, depending on the layer, so only the mean of many is a prediction. A state's shares are as our DFT code divides it among the atoms, and another division would give other shares.", "caution": "Some of these results are doubtful; see the notes after them.", "zero_of_the_shifts": "The blank only adds HfO₂ to HfO₂, which should shift nothing, yet its vacuum step lies 0.26 ± 0.05 V from that of the stack with no layer, for an unknown cause. So the zero of these shifts is unsure by about that much, and those from the blank were mostly more negative than the measured ones.", "threshold_shift_of_all_cells_V": {"mean": -0.84, "standard_error": 0.089, "cells": 127, "mean_from_the_stack_with_no_layer": -0.579}, "r2SCAN": {"vacuum_step_hafnia_less_silica_eV": -0.024, "slab_gap_eV": 3.278, "highest_filled_state_shares": {"O": 0.94, "Si": 0.02, "Hf": 0.01, "Dy": 0.03, "Na": 0.0}, "lowest_empty_state_shares": {"O": 0.6, "Si": 0.36, "Hf": 0.0, "Dy": 0.01, "Na": 0.02}, "threshold_shift_V": -1.205, "largest_force_left_eV_per_angstrom": 0.431, "dopants": {"Dy": {"effective_coordination_number": 5.36, "oxygen_bond_angstrom": 2.246, "share_of_its_oxygens_on_Si": 0.35, "share_of_its_oxygens_on_Hf": 0.69}, "Na": {"effective_coordination_number": 4.49, "oxygen_bond_angstrom": 2.35, "share_of_its_oxygens_on_Si": 0.55, "share_of_its_oxygens_on_Hf": 0.45}}, "Si_O_Si_bridges": 42, "oxygens_on_one_Si": 11, "O_O_bonds": 0}, "structure_from_the_learned_potentials": {"cell_angstrom": [10.5, 10.5, 29.0], "elements": "O Si O O Si Si O O O O O Si O Si O Si O O Si O O O O Si Si O Si O Si O Si O O O Si Si O O Si O O O Si O Si O Si Si Si O O O Si Si O O O Si O O O O O O O Si O O O O O O O O O Hf Hf O O O O O O O O Hf O O O O O O O Hf O O O O O O Hf Hf O O O O Hf O Hf Hf O O O Hf Hf O O O O Hf O O O Hf O Hf O O O Hf Hf Hf O Hf O Hf O Hf Hf Hf Hf O O Hf O Dy O Dy Dy O O Dy O O O Na Na Dy O O Dy O", "tags": "100000110010011000101101101111001010101110010001001100001110001000001010212211122222122112221212211112211111122111121221112122222222221111221111111111111111111111", "positions_angstrom": [[8.625, 9.442, 9.665], [5.124, 1.172, 6.22], [5.323, 3.706, 8.558], [8.865, 1.651, 5.923], [7.66, 2.62, 6.442], [10.136, 1.412, 6.894], [6.404, 6.751, 14.428], [3.966, 6.264, 13.432], [8.237, 4.099, 6.19], [4.528, 6.225, 8.564], [10.277, 9.226, 11.814], [8.641, 9.618, 8.05], [7.549, 8.554, 5.199], [4.331, 9.627, 12.889], [3.673, 2.654, 11.602], [0.167, 6.698, 8.585], [8.772, 8.165, 7.348], [3.753, 8.69, 9.026], [2.859, 9.952, 9.381], [9.89, 0.076, 7.772], [7.947, 7.997, 11.684], [4.958, 0.612, 12.51], [0.75, 8.021, 7.788], [9.276, 8.435, 10.794], [1.439, 8.823, 11.797], [2.434, 0.303, 8.084], [6.369, 7.55, 11.353], [9.37, 2.918, 15.002], [2.481, 3.612, 11.022], [3.237, 4.517, 9.928], [5.025, 7.752, 8.609], [9.002, 6.321, 5.38], [5.961, 1.815, 10.329], [10.246, 2.674, 7.922], [5.493, 5.79, 13.482], [6.013, 2.256, 8.755], [3.734, 0.464, 10.242], [3.163, 4.462, 7.161], [10.418, 2.569, 9.537], [1.778, 4.242, 12.28], [5.419, 8.638, 12.132], [3.552, 1.296, 5.84], [1.809, 5.321, 6.859], [1.429, 7.35, 12.337], [9.44, 5.14, 6.408], [1.423, 5.681, 8.412], [2.34, 0.419, 6.474], [9.674, 4.084, 16.109], [8.935, 7.883, 5.74], [7.305, 10.165, 7.326], [1.655, 9.347, 10.25], [5.619, 4.213, 14.021], [4.047, 4.688, 8.553], [1.264, 8.144, 6.239], [5.156, 1.198, 7.858], [0.493, 4.634, 6.138], [6.169, 7.798, 9.761], [4.589, 1.421, 11.17], [9.245, 2.275, 10.456], [9.471, 5.82, 7.886], [0.996, 1.225, 6.069], [10.416, 8.448, 5.336], [6.115, 6.065, 11.916], [2.024, 6.709, 5.992], [6.22, 2.295, 5.73], [6.49, 9.203, 6.278], [7.465, 2.416, 8.046], [5.609, 8.139, 7.133], [10.052, 7.217, 10.003], [2.268, 9.375, 5.952], [1.404, 2.766, 10.048], [5.518, 10.246, 5.543], [4.469, 5.1, 23.751], [3.126, 1.575, 19.403], [6.954, 10.349, 21.984], [8.428, 3.35, 23.37], [9.68, 6.649, 19.652], [0.405, 6.927, 18.129], [5.806, 3.234, 18.237], [1.704, 3.346, 21.985], [4.471, 8.598, 23.748], [6.951, 3.35, 21.988], [9.676, 3.358, 21.783], [4.472, 1.599, 23.748], [2.948, 7.122, 17.856], [5.839, 5.1, 22.278], [4.429, 10.351, 21.791], [2.759, 3.071, 17.282], [5.598, 1.526, 20.213], [1.704, 6.846, 21.987], [2.029, 1.594, 23.798], [9.724, 1.602, 23.737], [7.981, 10.051, 18.88], [0.59, 5.097, 22.27], [0.562, 10.296, 18.22], [7.283, 8.601, 23.799], [2.028, 5.094, 23.8], [0.44, 1.668, 20.162], [5.572, 8.619, 20.049], [3.089, 9.971, 17.643], [9.204, 0.658, 15.491], [0.593, 8.595, 22.268], [4.425, 6.852, 21.792], [5.509, 6.853, 18.056], [0.112, 8.602, 20.113], [10.347, 3.625, 17.616], [6.919, 1.506, 18.501], [2.988, 5.132, 15.59], [6.674, 8.601, 18.302], [0.594, 1.596, 22.267], [7.284, 1.598, 23.798], [2.962, 8.623, 19.978], [8.084, 7.241, 18.6], [9.733, 0.061, 19.689], [1.914, 1.229, 17.286], [2.029, 8.598, 23.798], [7.812, 0.855, 14.014], [6.953, 6.849, 21.988], [1.706, 10.347, 21.982], [4.279, 3.31, 19.609], [0.494, 5.079, 20.162], [0.273, 5.145, 15.562], [9.722, 5.102, 23.744], [9.911, 3.408, 19.63], [9.724, 8.598, 23.739], [8.43, 6.848, 23.372], [4.424, 3.355, 21.793], [9.676, 6.85, 21.783], [7.282, 5.099, 23.801], [3.174, 3.345, 23.377], [8.43, 10.348, 23.368], [5.841, 1.599, 22.277], [9.679, 10.35, 21.783], [3.176, 10.346, 23.374], [3.163, 4.95, 19.327], [4.656, 0.012, 16.195], [3.042, 1.039, 15.59], [4.162, 6.742, 19.561], [3.176, 6.845, 23.377], [5.842, 8.6, 22.276], [4.127, 10.379, 19.704], [0.535, 1.141, 15.959], [5.551, 5.133, 20.152], [1.626, 8.521, 18.492], [5.481, 0.05, 18.16], [3.749, 3.135, 15.276], [5.454, 1.791, 15.817], [1.811, 5.164, 17.405], [6.939, 5.214, 18.245], [8.537, 4.883, 19.607], [6.164, 8.973, 16.388], [7.169, 2.88, 14.977], [8.108, 4.524, 16.452], [4.678, 9.43, 14.443], [8.505, 1.913, 19.609], [4.479, 7.018, 15.927], [8.072, 1.006, 11.758], [7.153, 8.784, 14.466], [2.74, 9.563, 12.558], [7.945, 1.47, 16.802], [1.875, 5.787, 13.75], [8.937, 9.231, 15.459]]}, "structure_after_r2SCAN": {"cell_angstrom": [10.5, 10.5, 29.0], "elements": "O Si O O Si Si O O O O O Si O Si O Si O O Si O O O O Si Si O Si O Si O Si O O O Si Si O O Si O O O Si O Si O Si Si Si O O O Si Si O O O Si O O O O O O O Si O O O O O O O O O Hf Hf O O O O O O O O Hf O O O O O O O Hf O O O O O O Hf Hf O O O O Hf O Hf Hf O O O Hf Hf O O O O Hf O O O Hf O Hf O O O Hf Hf Hf O Hf O Hf O Hf Hf Hf Hf O O Hf O Dy O Dy Dy O O Dy O O O Na Na Dy O O Dy O", "tags": "100000110010011000101101101111001010101110010001001100001110001000001010212211122222122112221212211112211111122111121221112122222222221111221111111111111111111111", "positions_angstrom": [[8.659, 9.49, 9.666], [5.124, 1.172, 6.22], [5.323, 3.706, 8.558], [8.865, 1.651, 5.923], [7.66, 2.62, 6.442], [10.136, 1.412, 6.894], [6.634, 6.937, 14.179], [4.219, 6.155, 13.234], [8.237, 4.099, 6.19], [4.528, 6.225, 8.564], [10.307, 9.16, 11.826], [8.641, 9.618, 8.05], [7.549, 8.554, 5.199], [4.276, 9.566, 12.833], [3.72, 2.648, 11.568], [0.167, 6.698, 8.585], [8.772, 8.165, 7.348], [3.753, 8.69, 9.026], [2.861, 9.955, 9.376], [9.89, 0.076, 7.772], [7.931, 8.143, 11.679], [4.976, 0.545, 12.498], [0.75, 8.021, 7.788], [9.285, 8.449, 10.778], [1.465, 8.782, 11.722], [2.434, 0.303, 8.084], [6.381, 7.599, 11.296], [9.785, 3.032, 14.602], [2.504, 3.572, 10.997], [3.231, 4.505, 9.906], [5.025, 7.752, 8.609], [9.002, 6.321, 5.38], [5.987, 1.78, 10.32], [10.246, 2.674, 7.922], [5.787, 5.838, 13.338], [6.013, 2.256, 8.755], [3.751, 0.46, 10.223], [3.163, 4.462, 7.161], [10.453, 2.638, 9.537], [1.697, 4.188, 12.184], [5.296, 8.587, 12.001], [3.552, 1.296, 5.84], [1.809, 5.321, 6.859], [1.567, 7.276, 12.148], [9.44, 5.14, 6.408], [1.423, 5.681, 8.412], [2.34, 0.419, 6.474], [10.014, 4.152, 15.774], [8.935, 7.883, 5.74], [7.305, 10.165, 7.326], [1.606, 9.367, 10.18], [6.032, 4.309, 13.935], [4.047, 4.688, 8.553], [1.264, 8.144, 6.239], [5.156, 1.198, 7.858], [0.493, 4.634, 6.138], [6.222, 7.85, 9.695], [4.61, 1.391, 11.176], [9.271, 2.452, 10.466], [9.471, 5.82, 7.886], [0.996, 1.225, 6.069], [10.416, 8.448, 5.336], [6.328, 6.056, 11.742], [2.024, 6.709, 5.992], [6.22, 2.295, 5.73], [6.49, 9.203, 6.278], [7.465, 2.416, 8.046], [5.609, 8.139, 7.133], [10.01, 7.213, 9.984], [2.268, 9.375, 5.952], [1.466, 2.691, 9.994], [5.518, 10.246, 5.543], [4.699, 5.384, 23.298], [3.282, 1.748, 19.177], [7.184, 10.633, 21.53], [8.659, 3.633, 22.917], [9.889, 6.936, 19.212], [0.596, 7.236, 17.686], [5.863, 3.561, 17.631], [1.934, 3.63, 21.531], [4.702, 8.882, 23.294], [7.181, 3.634, 21.534], [9.906, 3.642, 21.33], [4.702, 1.883, 23.295], [3.144, 7.42, 17.502], [6.069, 5.384, 21.825], [4.659, 10.635, 21.338], [3.106, 3.422, 17.401], [5.84, 1.865, 19.689], [1.934, 7.13, 21.534], [2.259, 1.878, 23.345], [9.954, 1.885, 23.283], [8.108, 10.331, 18.493], [0.82, 5.38, 21.816], [0.684, 10.61, 17.748], [7.513, 8.884, 23.346], [2.258, 5.378, 23.346], [0.606, 1.94, 19.711], [5.793, 8.856, 19.633], [3.23, 10.269, 17.266], [9.756, 0.761, 15.151], [0.824, 8.879, 21.814], [4.655, 7.135, 21.339], [5.715, 7.132, 17.59], [0.306, 8.905, 19.658], [10.748, 3.636, 17.227], [7.078, 1.73, 17.884], [3.268, 5.302, 15.498], [6.889, 8.839, 17.863], [0.824, 1.879, 21.813], [7.514, 1.882, 23.344], [3.138, 8.908, 19.589], [8.306, 7.5, 18.126], [9.87, 0.364, 19.24], [2.146, 1.588, 17.046], [2.259, 8.881, 23.345], [8.243, 0.806, 13.704], [7.183, 7.133, 21.535], [1.936, 10.631, 21.528], [4.402, 3.571, 19.16], [0.696, 5.351, 19.663], [0.526, 5.315, 15.294], [9.952, 5.386, 23.29], [10.058, 3.654, 19.211], [9.954, 8.882, 23.286], [8.66, 7.131, 22.918], [4.654, 3.638, 21.34], [9.907, 7.134, 21.329], [7.512, 5.383, 23.348], [3.404, 3.629, 22.924], [8.66, 10.632, 22.915], [6.071, 1.882, 21.823], [9.91, 10.634, 21.329], [3.406, 10.629, 22.921], [3.367, 5.321, 19.122], [4.848, 0.162, 15.869], [3.537, 1.649, 15.54], [4.408, 7.045, 19.165], [3.406, 7.129, 22.924], [6.072, 8.884, 21.823], [4.33, 10.606, 19.325], [1.081, 1.328, 15.469], [5.82, 5.4, 19.673], [1.812, 8.831, 18.079], [5.651, 0.208, 17.768], [4.509, 3.556, 15.648], [6.074, 1.752, 15.663], [2.009, 5.456, 17.243], [7.146, 5.476, 17.805], [8.748, 5.184, 19.147], [6.561, 9.322, 15.927], [7.62, 2.861, 14.615], [8.44, 4.507, 16.156], [4.404, 9.353, 14.398], [8.632, 2.23, 19.059], [4.585, 7.273, 15.548], [8.148, 0.908, 11.455], [7.757, 8.896, 14.197], [2.699, 9.599, 12.448], [8.511, 1.568, 16.446], [2.105, 5.736, 13.611], [9.52, 9.319, 15.186]]}, "notes_on_the_results": {"known_limit": "Where our DFT code holds a lanthanide's 4f shell in the core, it uses pslibrary's PAW files with an added f projector. That projector was set by agreement with VASP, so a repeat in VASP isn't wholly independent. "}, "run_times": ["melt and quench of 2 cells with the learned potential PET-MAD, 64 runs (162 atoms): 2,286 to 7,151 s each on 4 vCPUs (AMD EPYC, Intel Xeon).", "r²SCAN relaxation in our DFT code, 127 runs (162 atoms): 120 to 1,140 s each on 16 vCPUs (AMD EPYC, Intel Xeon).", "HSE06 single point in our DFT code, 4 runs (162 atoms): 818 to 1,476 s each on 16 vCPUs (Intel Xeon)."]}